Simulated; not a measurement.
{"formula": "MnCr3Te8", "space_group": "R-3m", "property": "orbital make-up of the electronic states", "method": {"name": "r²SCAN+rVV10, with Löwdin's projections of the states", "program": "our DFT code", "known_error": "In our tests on 61 crystals, our DFT code and VASP agreed within 0.05 eV on a centre and 1 point on a share nine times in ten, but another choice of orbitals often changes a share by 10 to 60% of itself, and typically moves a centre by 0.1 eV, or by 0.3 for an early metal's d and 0.7 for a metal's p."}, "notes": ["Our DFT code projects the states on free atoms' orbitals, made orthogonal by Löwdin's method, and our own script averages over energy, so counts and shares are approximate.", "A shell's centre is the mean energy of the middle 80% of its filled states, over all its element's atoms, and its marks are the means around their 10% and 90% points. Its count includes its share of the bonds, so a formally empty shell has one too.", "Energies are from the Fermi level, and states are counted down to −12 eV, or −17 for Cr 3d, Te 5s and Te 5p. A shell may have gaps between its marks, so its centre is a mean and needn't be a level. Weight in a distant band can pull a mark far out, and the centre too.", "Densities of states are of both spins, and are converged to about 5%, except beside narrow peaks and in dips. Those at the Fermi level are averaged over about 0.1 eV, so beside a steep edge they take in its tail.", "The rest of the states lies in shells that aren't named, such as most elements' outer s, or in no orbital, as between the atoms. Most metals' empty p shells aren't projected on, so their neighbours' counts and shares take in part of that weight.", "These states are calculated without spin–orbit coupling, which would split Te 5p.", "The remaining notes are on the crystal's structure and ground state.", "r²SCAN+rVV10 can give a metal moments that are too large, or that the real one lacks, and can choose the wrong order."], "values": {"filled_shells": {"Mn 3d": {"electrons_per_atom": 5.5, "centre_eV": -3.14, "lower_mark_eV": -4.4, "upper_mark_eV": -1.6}, "Cr 3d": {"electrons_per_atom": 4.9, "centre_eV": -1.85, "lower_mark_eV": -4.1, "upper_mark_eV": -0.8}, "Te 5s": {"electrons_per_atom": 1.9, "centre_eV": -10.9, "lower_mark_eV": -11.9, "upper_mark_eV": -7.8}, "Te 5p": {"electrons_per_atom": 4.3, "centre_eV": -2.49, "lower_mark_eV": -4.5, "upper_mark_eV": -0.7}}, "states_at_the_fermi_level_per_eV_per_atom": 0.36, "mean_states_per_eV_per_atom_in_ranges_from_the_fermi_level": {"−1.5 to 0 eV": 0.96, "−0.3 to 0 eV": 0.44, "0 to 0.3 eV": 0.31, "0 to 1.5 eV": 0.31}, "shares_at_the_fermi_level_percent": {"Te 5p": 74, "Cr 3d": 18, "Mn 3d": 3, "Te 5s": 1, "the rest": 3}, "states_at_the_fermi_level_per_eV_per_atom_of_its_element": {"Mn 3d": 0.15, "Cr 3d": 0.25, "Te 5s": 0.008, "Te 5p": 0.4}}, "structure": {"cell": {"a": 7.603, "c": 19.224}, "sites": [["Mn", "3a", 0, 0, 0], ["Cr", "9e", 0.5, 0, 0], ["Te", "6c", 0, 0, 0.2514], ["Te", "18h", 0.1663, 0.8337, 0.0814]], "relaxed_in": "r²SCAN+rVV10", "starting_structure": "a calculated one from the Alexandria database"}, "ground_state": {"method": "r²SCAN+rVV10", "program": "our DFT code", "energy_above_hull_meV_per_atom": 20, "magnetic_order": "ferromagnetic"}, "repeats": [{"of": "the analysis of the shells", "report": ["Our own script projected VASP's r²SCAN+rVV10 states of our DFT code's structure on free atoms' orbitals, made orthogonal by Löwdin's method, so counts and shares are approximate.", "Filled states per atom, of the shells that this analysis covers, with their centre, and in brackets their mean energies around the 10% and the 90% mark: Mn 3d, 5.5 electrons at −3.14 eV (−4.35 to −1.58); Cr 3d, 5.0 electrons at −1.85 eV (−4.11 to −0.75); Te 5s, 1.9 electrons at −10.90 eV (−11.87 to −7.84); Te 5p, 4.3 electrons at −2.49 eV (−4.45 to −0.70).", "Energies are from the Fermi level, and states are counted down to −12 eV, or −17 for Cr 3d, Te 5s and Te 5p. A shell may have gaps between its marks, and a little weight in a distant band can pull either one far out."]}, {"of": "the analysis of the Fermi level", "report": ["Our own script projected VASP's r²SCAN+rVV10 states of our DFT code's structure on free atoms' orbitals, made orthogonal by Löwdin's method, so counts and shares are approximate.", "States at the Fermi level, per eV and per atom of each element: Mn 3d 0.149, Cr 3d 0.259, Te 5s 0.008 and Te 5p 0.405. So the states there are 3% Mn 3d, 18% Cr 3d, 1% Te 5s, 74% Te 5p and 3% in other orbitals.", "All the states, of both spins, per eV and atom: 0.364 at the Fermi level. Below it they average 0.438 over 0.3 eV and 0.961 over 1.5 eV, and above it 0.310 and 0.312.", "Within 1.5 eV of the Fermi level, and averaged over about 0.1 eV, that density is highest (1.67) at −1.45 eV, and stays above half of that from −2.73 to −0.68 eV, which reaches beyond those 1.5 eV. It is lowest (0.22) at +0.95 eV."]}], "notes_on_the_results": {"notes": ["Within 1.5 eV of the Fermi level the density of states, per eV and atom and averaged over about 0.1 eV, is highest (1.64) at −1.45 eV. It stays above half of that from −2.83 to −0.68 eV, which reaches beyond those 1.5 eV. Within 1.5 eV of the Fermi level it is lowest (0.22) at +0.95 eV.", "The remaining notes are on the crystal's structure and ground state.", "The crystal's relaxation began in space group C2/m with 12 atoms in the primitive cell, and ended within 0.03 Å of the higher symmetry of space group R-3m."]}, "run_times": {"this_property": ["Our DFT code, r²SCAN+rVV10 single point with density of states (12 atoms, 7×7×7 k-mesh, 12×12×12 k-mesh for the density of states, spin-polarised): 4.0 min on 16 vCPUs (AMD EPYC)."]}}